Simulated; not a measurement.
{"material": "amorphous SiO₂/largely crystalline HfO₂ with an oxide layer of 75% V and 25% Sc", "family": "dipole layers between amorphous silica and largely crystalline hafnia", "design": {"dopant": "V", "codopant": "Sc", "share": 25}, "added_cations_1e14_per_cm2": {"Sc": 1.81, "V": 5.44}, "method": "Learned potentials made this structure. NEP89 quenched the two films, and PET-MAD relaxed them, and then, with every mass set to 25 u, melted the middle of the stack at 5000 K, held it at 3200 K for 4.5 ps, cooled it to 1400 K in 9 ps and then to 100 K, and relaxed it. r²SCAN at 500 eV (PAW, Γ point, dipole correction) then relaxed it for up to 12 steps, towards 0.12 eV/Å. Atoms tagged 0 stayed where the potentials put them, and those tagged 2 moved as one body. The undoped stacks' and crystalline oxides' values were calculated beforehand in the DFT code, with the same PAW files. A threshold shift is the vacuum step of a blank, which is the same stack with a layer of HfO₂, less this stack's.", "check_against_measurements": "This method missed its check: for six elements, differences between mean shifts were 0.32 V off, where 0.25 was allowed and predicting no change gives 0.44. That supports a large change's direction, and not its size. The other quantities are unchecked. Measured with Sc alone, in other stacks: −0.05 V for a whole film of its oxide, with fixed charge taken out (Adachi et al., ECS Transactions 11(4), 157, 2007). No measured shift was compared for V.", "limits": "There is no silicon channel, gate metal or fixed charge, and the layer was put at the interface by hand. The potentials have no explicit long-range electrostatics. PET-MAD's energies favour large dipoles more than r²SCAN's do, so it probably exaggerates differences between layers. The slab's free faces can set its gap. The melt's height is fixed by an assumed volume for each oxide, which the added thickness mostly repeats.", "note": "This is one small glass. Its step scatters from glass to glass by 0.6 to 1.2 V, depending on the layer, so only the mean of many is a prediction. A state's shares are as the DFT code divides it among the atoms, and another division would give other shares.", "zero_of_the_shifts": "The blank only adds HfO₂ to HfO₂, which should shift nothing, yet its vacuum step lies 0.26 ± 0.05 V from that of the stack with no layer, for an unknown cause. So the zero of these shifts is unsure by about that much, and those from the blank were mostly more negative than the measured ones. This layer's mean shift is negative from the blank and positive from the stack with no layer, so the calculation doesn't show which way it moves a threshold.", "threshold_shift_of_all_cells_V": {"mean": -0.127, "standard_error": 0.072, "cells": 121, "mean_from_the_stack_with_no_layer": 0.141}, "r2SCAN": {"vacuum_step_hafnia_less_silica_eV": -0.909, "slab_gap_eV": 1.569, "highest_filled_state_shares": {"O": 0.96, "Si": 0.0, "Hf": 0.04, "Sc": 0.0, "V": 0.0}, "lowest_empty_state_shares": {"O": 0.25, "Si": 0.0, "Hf": 0.01, "Sc": 0.0, "V": 0.74}, "threshold_shift_V": -0.616, "largest_force_left_eV_per_angstrom": 0.091, "dopants": {"Sc": {"effective_coordination_number": 4.44, "oxygen_bond_angstrom": 2.04, "share_of_its_oxygens_on_Si": 0.88, "share_of_its_oxygens_on_Hf": 0.25}, "V": {"effective_coordination_number": 3.83, "oxygen_bond_angstrom": 1.727, "share_of_its_oxygens_on_Si": 0.18, "share_of_its_oxygens_on_Hf": 0.68}}, "Si_O_Si_bridges": 42, "oxygens_on_one_Si": 12, "O_O_bonds": 0}, "structure_from_the_learned_potentials": {"cell_angstrom": [10.5, 10.5, 30.0], "elements": "O Si Si O O O Si O O O O Si O Si Si O Si Si O O O Si Si O O O O O O O O O Si O O O Si Si O O O Si O O O O Si O Si O Si O O O O Si O O Si Si O O Si Si O O Si O Si O O O Hf O O Hf O O Hf O O O Hf Hf Hf O O Hf O O Hf O O Hf O O O Hf O O O O O O Hf Hf O O O O O O O O O O O Hf Hf O O O O O O Hf Hf O O Hf O O Hf Hf Hf O O O O Hf O Hf Hf Hf O O O O O Sc V O V O O V O O O O V O Sc V O O O O O V", "tags": "11011110011110101111101110110111100101000000001100000110011111001001000012212211222112212211122211111112211121121222122111212212221122222111122111111111111111111111111111", "positions_angstrom": [[1.349, 2.321, 9.682], [1.901, 8.143, 9.537], [0.545, 3.571, 8.988], [0.011, 2.431, 12.013], [10.331, 4.299, 10.2], [5.884, 0.498, 15.312], [3.564, 2.96, 13.198], [4.433, 6.752, 5.401], [5.133, 9.379, 5.897], [9.517, 10.26, 10.959], [4.831, 5.584, 9.661], [8.549, 5.957, 11.443], [7.059, 6.95, 16.399], [8.955, 9.348, 7.037], [4.355, 8.616, 11.298], [5.259, 4.156, 5.457], [0.239, 7.367, 13.279], [6.16, 7.701, 15.254], [0.174, 8.985, 12.99], [5.262, 0.953, 10.624], [8.581, 4.334, 11.884], [8.358, 6.497, 8.291], [0.362, 9.604, 11.512], [4.116, 4.492, 12.984], [2.625, 2.652, 11.923], [4.256, 7.725, 7.838], [8.757, 6.423, 9.865], [9.734, 6.623, 12.292], [6.817, 6.023, 8.215], [5.592, 6.321, 14.563], [7.118, 6.458, 11.952], [1.474, 0.298, 11.482], [5.839, 10.35, 9.573], [9.848, 2.943, 8.013], [9.446, 10.3, 8.251], [4.375, 7.164, 12.007], [4.066, 5.213, 5.835], [1.374, 1.904, 11.281], [5.896, 3.523, 7.867], [5.955, 1.586, 5.942], [10.474, 4.151, 5.724], [6.244, 3.152, 6.321], [1.408, 8.662, 8.074], [2.59, 8.597, 5.834], [10.284, 9.016, 6.112], [8.441, 7.936, 7.611], [5.313, 0.685, 12.221], [8.791, 2.054, 10.132], [6.064, 0.06, 6.555], [7.864, 3.404, 6.135], [1.165, 8.214, 6.541], [2.559, 4.74, 5.387], [1.379, 4.453, 7.89], [7.404, 10.428, 9.588], [4.497, 9.785, 12.454], [1.242, 4.994, 6.339], [0.971, 6.608, 6.37], [2.456, 6.615, 9.365], [9.429, 3.229, 11.097], [8.878, 0.468, 9.667], [5.544, 8.874, 10.201], [6.604, 4.192, 10.336], [9.262, 3.897, 6.799], [3.867, 6.323, 8.628], [3.079, 8.918, 10.331], [5.434, 0.229, 8.055], [4.122, 8.143, 6.24], [0.655, 8.345, 10.524], [6.134, 4.733, 8.928], [9.126, 5.378, 7.441], [7.634, 10.082, 6.398], [3.843, 5.244, 7.434], [5.872, 5.11, 16.292], [5.521, 7.701, 22.796], [5.519, 10.424, 22.603], [5.726, 2.13, 19.528], [9.02, 7.7, 22.795], [7.272, 5.215, 24.557], [5.18, 10.249, 17.239], [3.723, 1.256, 20.9], [9.023, 10.424, 22.603], [0.27, 2.774, 24.607], [9.02, 3.922, 24.184], [9.047, 5.678, 20.402], [2.007, 0.291, 20.534], [3.769, 5.215, 24.558], [9.018, 2.45, 22.795], [3.435, 7.182, 17.247], [3.769, 8.023, 24.61], [7.27, 2.773, 24.613], [7.606, 7.818, 18.174], [7.393, 9.086, 21.229], [7.454, 2.776, 18.707], [9.022, 9.171, 24.186], [0.271, 8.023, 24.609], [0.271, 10.466, 24.56], [0.702, 0.391, 16.06], [1.933, 7.51, 20.468], [3.528, 9.196, 17.867], [4.926, 5.877, 17.949], [7.191, 6.09, 21.026], [10.172, 7.168, 14.818], [8.972, 7.739, 19.781], [0.269, 5.216, 24.558], [2.021, 3.921, 24.184], [8.935, 4.036, 17.579], [3.769, 6.561, 20.951], [1.613, 8.33, 16.492], [7.27, 10.464, 24.56], [0.296, 1.398, 20.918], [3.274, 0.481, 16.186], [9.022, 5.175, 22.6], [5.038, 3.885, 19.94], [2.021, 10.424, 22.603], [5.521, 5.175, 22.602], [5.521, 2.45, 22.797], [8.063, 5.678, 18.533], [5.521, 3.922, 24.184], [7.27, 6.586, 23.084], [0.558, 9.091, 20.748], [7.252, 1.612, 20.955], [8.939, 10.364, 19.602], [2.021, 2.449, 22.795], [1.723, 6.816, 13.182], [3.77, 2.774, 24.61], [3.77, 1.335, 23.086], [5.385, 5.764, 20.126], [7.271, 8.023, 24.612], [2.019, 5.175, 22.601], [2.021, 9.171, 24.185], [0.327, 6.389, 21.0], [10.373, 5.587, 17.046], [0.269, 6.585, 23.083], [5.521, 9.171, 24.186], [0.269, 1.335, 23.085], [2.02, 7.701, 22.793], [3.77, 10.465, 24.561], [9.604, 3.883, 19.692], [2.066, 6.879, 18.648], [8.981, 1.942, 19.982], [7.531, 4.14, 16.256], [7.269, 1.335, 23.086], [3.77, 6.586, 23.084], [5.352, 9.274, 20.735], [7.065, 8.73, 14.381], [9.569, 1.83, 17.879], [4.88, 8.402, 15.967], [5.915, 7.794, 19.428], [7.014, 9.48, 17.327], [3.462, 6.278, 13.787], [9.053, 9.212, 20.777], [3.101, 6.098, 15.704], [9.856, 1.447, 16.219], [8.591, 0.677, 15.17], [4.834, 1.966, 13.033], [7.17, 10.489, 14.454], [5.609, 0.017, 19.295], [4.776, 3.594, 15.82], [2.81, 2.617, 14.585], [4.857, 1.749, 17.653], [2.066, 10.059, 17.025], [3.293, 9.102, 20.59], [5.582, 5.382, 11.665], [3.551, 2.454, 16.27], [9.495, 8.096, 17.225], [6.862, 0.476, 12.808], [10.046, 2.988, 15.733], [2.482, 3.096, 17.228], [1.601, 0.23, 18.487], [0.126, 7.168, 16.48]]}, "structure_after_r2SCAN": {"cell_angstrom": [10.5, 10.5, 30.0], "elements": "O Si Si O O O Si O O O O Si O Si Si O Si Si O O O Si Si O O O O O O O O O Si O O O Si Si O O O Si O O O O Si O Si O Si O O O O Si O O Si Si O O Si Si O O Si O Si O O O Hf O O Hf O O Hf O O O Hf Hf Hf O O Hf O O Hf O O Hf O O O Hf O O O O O O Hf Hf O O O O O O O O O O O Hf Hf O O O O O O Hf Hf O O Hf O O Hf Hf Hf O O O O Hf O Hf Hf Hf O O O O O Sc V O V O O V O O O O V O Sc V O O O O O V", "tags": "11011110011110101111101110110111100101000000001100000110011111001001000012212211222112212211122211111112211121121222122111212212221122222111122111111111111111111111111111", "positions_angstrom": [[1.344, 2.325, 9.689], [1.928, 8.17, 9.534], [0.545, 3.571, 8.988], [0.025, 2.474, 12.034], [10.355, 4.323, 10.198], [5.98, 0.682, 15.243], [3.568, 3.057, 13.175], [4.433, 6.752, 5.401], [5.133, 9.379, 5.897], [9.553, 10.302, 10.937], [4.837, 5.586, 9.654], [8.588, 6.012, 11.441], [7.098, 7.145, 16.351], [8.955, 9.348, 7.037], [4.385, 8.676, 11.273], [5.259, 4.156, 5.457], [0.267, 7.442, 13.284], [6.22, 7.897, 15.195], [0.175, 9.054, 12.992], [5.225, 1.013, 10.597], [8.608, 4.392, 11.89], [8.358, 6.497, 8.291], [0.392, 9.659, 11.515], [4.144, 4.576, 12.967], [2.623, 2.744, 11.908], [4.256, 7.725, 7.838], [8.796, 6.448, 9.856], [9.759, 6.672, 12.317], [6.817, 6.023, 8.215], [5.641, 6.526, 14.491], [7.151, 6.536, 11.912], [1.507, 0.35, 11.513], [5.851, 10.41, 9.573], [9.848, 2.943, 8.013], [9.446, 10.3, 8.251], [4.407, 7.22, 11.962], [4.066, 5.213, 5.835], [1.385, 1.95, 11.296], [5.896, 3.523, 7.867], [5.955, 1.586, 5.942], [10.474, 4.151, 5.724], [6.244, 3.152, 6.321], [1.408, 8.662, 8.074], [2.59, 8.597, 5.834], [10.284, 9.016, 6.112], [8.441, 7.936, 7.611], [5.303, 0.758, 12.195], [8.824, 2.099, 10.144], [6.064, 0.06, 6.555], [7.864, 3.404, 6.135], [1.165, 8.214, 6.541], [2.559, 4.74, 5.387], [1.379, 4.453, 7.89], [7.409, 10.538, 9.595], [4.522, 9.84, 12.439], [1.242, 4.994, 6.339], [0.971, 6.608, 6.37], [2.469, 6.633, 9.381], [9.449, 3.273, 11.112], [8.901, 0.514, 9.657], [5.594, 8.932, 10.206], [6.62, 4.216, 10.341], [9.262, 3.897, 6.799], [3.867, 6.323, 8.628], [3.122, 8.969, 10.286], [5.434, 0.229, 8.055], [4.122, 8.143, 6.24], [0.71, 8.392, 10.55], [6.134, 4.733, 8.928], [9.126, 5.378, 7.441], [7.634, 10.082, 6.398], [3.843, 5.244, 7.434], [5.907, 5.314, 16.229], [5.538, 7.909, 22.738], [5.536, 10.633, 22.544], [5.782, 2.343, 19.468], [9.037, 7.909, 22.736], [7.289, 5.423, 24.499], [5.245, 10.457, 17.176], [3.733, 1.454, 20.843], [9.04, 10.632, 22.545], [0.287, 2.982, 24.549], [9.037, 4.13, 24.126], [9.074, 5.868, 20.351], [2.032, 0.487, 20.478], [3.786, 5.424, 24.5], [9.035, 2.658, 22.736], [3.525, 7.405, 17.232], [3.786, 8.232, 24.551], [7.287, 2.981, 24.555], [7.645, 8.007, 18.133], [7.403, 9.291, 21.196], [7.492, 2.992, 18.654], [9.039, 9.379, 24.128], [0.288, 8.231, 24.551], [0.288, 10.674, 24.502], [0.787, 0.662, 16.008], [1.949, 7.706, 20.404], [3.598, 9.416, 17.822], [4.976, 6.064, 17.911], [7.216, 6.279, 20.968], [10.257, 7.264, 14.843], [8.983, 7.941, 19.748], [0.286, 5.424, 24.5], [2.038, 4.129, 24.126], [8.973, 4.238, 17.524], [3.781, 6.762, 20.883], [1.665, 8.581, 16.421], [7.287, 10.672, 24.502], [0.314, 1.598, 20.861], [3.353, 0.689, 16.129], [9.039, 5.383, 22.542], [5.058, 4.079, 19.882], [2.038, 10.632, 22.545], [5.538, 5.383, 22.543], [5.538, 2.658, 22.739], [8.102, 5.879, 18.478], [5.538, 4.13, 24.126], [7.287, 6.794, 23.026], [0.562, 9.281, 20.717], [7.29, 1.829, 20.897], [8.958, 10.56, 19.55], [2.038, 2.658, 22.737], [1.759, 6.917, 13.163], [3.787, 2.982, 24.552], [3.787, 1.543, 23.028], [5.41, 5.956, 20.09], [7.288, 8.231, 24.553], [2.036, 5.383, 22.543], [2.038, 9.379, 24.127], [0.352, 6.584, 20.937], [10.442, 5.784, 17.083], [0.286, 6.793, 23.025], [5.538, 9.38, 24.128], [0.286, 1.543, 23.026], [2.037, 7.91, 22.735], [3.787, 10.673, 24.503], [9.642, 4.077, 19.634], [2.069, 7.136, 18.555], [9.021, 2.142, 19.925], [7.562, 4.344, 16.217], [7.286, 1.544, 23.028], [3.787, 6.794, 23.025], [5.369, 9.488, 20.671], [7.158, 8.919, 14.345], [9.572, 2.015, 17.794], [4.951, 8.617, 15.906], [5.935, 7.995, 19.375], [7.062, 9.675, 17.298], [3.503, 6.384, 13.755], [9.07, 9.421, 20.736], [3.183, 6.328, 15.69], [9.916, 1.686, 16.138], [8.677, 0.892, 15.071], [4.806, 2.02, 13.025], [7.256, 10.676, 14.374], [5.634, 0.236, 19.244], [4.821, 3.804, 15.712], [2.815, 2.785, 14.573], [4.944, 1.971, 17.569], [2.118, 10.269, 16.959], [3.299, 9.3, 20.522], [5.624, 5.442, 11.657], [3.623, 2.654, 16.234], [9.553, 8.283, 17.198], [6.878, 0.604, 12.726], [10.095, 3.249, 15.703], [2.577, 3.312, 17.207], [1.628, 0.394, 18.437], [0.211, 7.35, 16.503]]}, "run_times": ["melt and quench of 2 cells with the learned potential PET-MAD, 64 runs (170 atoms): 3,135 to 6,532 s each on 4 vCPUs (AMD EPYC).", "r²SCAN relaxation, 127 runs (170 atoms): 95 to 1,466 s each on 16 vCPUs (AMD EPYC, Intel Xeon).", "HSE06 single point, 4 runs (170 atoms): 606 to 835 s each on 16 vCPUs (AMD EPYC)."]}